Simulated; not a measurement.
{"formula": "C13H14BrN3O2", "space_group": "P-1", "property": "refractive index and optical absorption", "method": {"name": "r²SCAN+rVV10 by independent particles, moved to HSE06's gap, without excitons, local fields, phonons or spin–orbit coupling", "program": "dft", "known_error": "In our tests on three crystals of molecules or rare-gas atoms the refractive index was 6 to 9% too high, partly because their relaxed cells are denser than the measured ones."}, "notes": ["Local fields, which are strong in a molecule or a molecular ion, would lower the index most along its bonds, and can halve the birefringence, though they hardly changed a carbonate's.", "The onsets rest on HSE06's gap, which is too narrow in such crystals, and leave out excitons, which lower a real edge and so take back much of that error, or reverse it. In our two tests, that gap lay 0.3 and 0.4 eV above the measured edge of absorption.", "Coordinates of k are in the reciprocal axes of the conventional cell.", "The remaining notes are on the crystal's structure and ground state.", "In a crystal of molecules, the gap in r²SCAN+rVV10 was typically 35 to 45% narrower than by G₀W₀ in our tests."], "structure": {"cell": {"a": 6.85, "b": 7.404, "c": 13.107, "alpha": 90.26, "beta": 91.69, "gamma": 104.47}, "sites": [["C", "2i", 0.0028, 0.142, 0.2828], ["C", "2i", 0.0527, 0.7513, 0.6417], ["C", "2i", 0.0602, 0.0526, 0.7142], ["C", "2i", 0.0498, 0.3068, 0.1049], ["C", "2i", 0.1464, 0.6514, 0.8644], ["C", "2i", 0.1396, 0.0024, 0.148], ["C", "2i", 0.1339, 0.1962, 0.1915], ["C", "2i", 0.1705, 0.845, 0.5644], ["C", "2i", 0.1802, 0.1453, 0.6381], ["C", "2i", 0.2345, 0.0377, 0.5614], ["C", "2i", 0.2207, 0.4831, 0.0902], ["C", "2i", 0.3458, 0.503, 0.1888], ["C", "2i", 0.4322, 0.2827, 0.3104], ["H", "2i", 0.0093, 0.6006, 0.643], ["H", "2i", 0.0139, 0.2721, 0.8096], ["H", "2i", 0.0208, 0.2205, 0.0357], ["H", "2i", 0.1644, 0.6055, 0.0743], ["H", "2i", 0.2279, 0.2963, 0.6367], ["H", "2i", 0.3099, 0.8827, 0.9402], ["H", "2i", 0.2781, 0.5699, 0.2491], ["H", "2i", 0.3258, 0.1048, 0.4999], ["H", "2i", 0.3111, 0.4608, 0.0264], ["H", "2i", 0.3621, 0.3351, 0.3749], ["H", "2i", 0.4232, 0.1346, 0.322], ["H", "2i", 0.4512, 0.7615, 0.8687], ["H", "2i", 0.4088, 0.6431, 0.6902], ["H", "2i", 0.5024, 0.5816, 0.1814], ["O", "2i", 0.1478, 0.5073, 0.8158], ["O", "2i", 0.2349, 0.9776, 0.074], ["N", "2i", 0.0191, 0.8694, 0.2045], ["N", "2i", 0.3143, 0.7807, 0.8894], ["N", "2i", 0.3402, 0.3093, 0.2123], ["Br", "2i", 0.2496, 0.7017, 0.4592]], "relaxed_in": "r²SCAN+rVV10", "starting_structure": "a measured one from the Crystallography Open Database"}, "values": {"refractive_index_at_long_wavelengths": 1.73, "electronic_permittivity": 3.0, "refractive_index_at_589_nm": 1.77, "refractive_index_at_589_nm_by_polarisation": {"at 36° from a": 1.57, "at 33° from b": 1.79, "at 37° from c": 1.93}, "birefringence_at_long_wavelengths": 0.31, "birefringence_at_589_nm": 0.352, "abbe_number": 26, "onset_of_direct_absorption_at_1_per_μm_eV": 4.39, "onset_above_band_gap_eV": 0.09, "onset_of_direct_absorption_at_10_per_μm_eV": 4.47, "direct_absorption_at_589_nm_per_μm": 0, "efficiency_of_an_ideal_solar_cell_0.5_μm_thick_by_direct_absorption_percent": 0.0}, "ground_state": {"method": "r²SCAN+rVV10", "program": "dft", "energy_above_hull_meV_per_atom": 212, "magnetic_order": "none"}, "notes_on_the_results": {"notes": ["Every transition is moved up by 0.86 eV, which makes the least direct gap 4.36 eV, as in HSE06. The band gap in HSE06 is 4.30 eV, and without phonons nothing is absorbed between the two.", "The transition across r²SCAN+rVV10's least direct gap, at a point near k = (0.32, 0.1, −0.13), is weak: its Kane energy 2|p|²/m is 0.04 eV, as a mean over polarisations. The first transition at that point whose mean Kane energy is 1 eV or more lies 0.62 eV higher.", "The polarisations' onsets lie close together: their spread, from where one reaches 1 per μm to where all do, is 0.06 eV.", "Up to 11 eV, the mean ε₂, smoothed by 0.1 eV, has 7 peaks, of which the lowest in energy and the most prominent are 3.4 at 5.0 eV, 2.7 at 5.7 eV, 2.6 at 6.2 eV and 2.6 at 9.3 eV."]}, "run_times": {"this_property": ["HSE06 single point with band energies (66 atoms, 12 k-points, bands at 7 k-points): 43 s on 32 vCPUs (Intel Xeon).", "r²SCAN+rVV10 single point with independent-particle optics (66 atoms, 32 k-points, 16-point k-mesh for the optics, 257 bands, k·p interpolation between the k-points): 70 s on 16 vCPUs (Intel Xeon).", "r²SCAN+rVV10 single point with independent-particle optics (66 atoms, 32 k-points, 1 k-point for the optics, 99 empty bands): 2.5 min on 16 vCPUs (Intel Xeon).", "Together these used 81 vCPU-minutes."]}}